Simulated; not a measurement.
{"formula": "CaMn2Al9", "space_group": "P6/mmm", "property": "orbital make-up of the electronic states", "method": {"name": "r²SCAN, with Löwdin's projections of the states", "program": "our DFT code", "known_error": "In our tests on 61 crystals, our DFT code and VASP agreed within 0.05 eV on a centre and 1 point on a share nine times in ten, but another choice of orbitals often changes a share by 10 to 60% of itself, and typically moves a centre by 0.1 eV, or by 0.3 for an early metal's d and 0.7 for a metal's p."}, "notes": ["Our DFT code projects the states on free atoms' orbitals, made orthogonal by Löwdin's method, and our own script averages over energy, so counts and shares are approximate.", "A shell's centre is the mean energy of the middle 80% of its filled states, over all its element's atoms, and its marks are the means around their 10% and 90% points. Its count includes its share of the bonds, so a formally empty shell has one too.", "Energies are from the Fermi level, and states are counted down to −12 eV, or −17 for Al 3p. A shell may have gaps between its marks, so its centre is a mean and needn't be a level. Weight in a distant band can pull a mark far out, and the centre too.", "Densities of states are of both spins, and are converged to about 5%, except beside narrow peaks and in dips. Those at the Fermi level are averaged over about 0.1 eV, so beside a steep edge they take in its tail.", "The rest of the states lies in shells that aren't named, such as most elements' outer s, or in no orbital, as between the atoms. Most metals' empty p shells aren't projected on, so their neighbours' counts and shares take in part of that weight.", "The empty d shell of Ca is projected on for the shares, and not for the counts.", "The d shell of Ca is wide enough to take in part of the neighbours' states, so its weight at the Fermi level can be too high.", "The remaining notes are on the crystal's structure and ground state.", "r²SCAN can give a metal moments that are too large, or that the real one lacks, and can choose the wrong order."], "values": {"filled_shells": {"Mn 3d": {"electrons_per_atom": 6.0, "centre_eV": -2.21, "lower_mark_eV": -4.0, "upper_mark_eV": -0.6}, "Al 3p": {"electrons_per_atom": 2.2, "centre_eV": -3.83, "lower_mark_eV": -8.1, "upper_mark_eV": -0.9}}, "states_at_the_fermi_level_per_eV_per_atom": 0.2, "mean_states_per_eV_per_atom_in_ranges_from_the_fermi_level": {"−1.5 to 0 eV": 0.48, "−0.3 to 0 eV": 0.26, "0 to 0.3 eV": 0.23, "0 to 1.5 eV": 0.5}, "shares_at_the_fermi_level_percent": {"Al 3p": 43, "Mn 3d": 36, "Ca 3d": 5, "the rest": 16}, "states_at_the_fermi_level_per_eV_per_atom_of_its_element": {"Ca 3d": 0.12, "Mn 3d": 0.43, "Al 3p": 0.11}}, "structure": {"cell": {"a": 8.678, "c": 3.036}, "sites": [["Ca", "1a", 0, 0, 0], ["Mn", "2c", "1/3", "2/3", 0], ["Al", "3f", 0.5, 0, 0], ["Al", "6m", 0.1902, 0.3804, 0.5]], "relaxed_in": "r²SCAN", "starting_structure": "a calculated one from the Alexandria database"}, "ground_state": {"method": "r²SCAN", "program": "our DFT code", "energy_above_hull_meV_per_atom": 88, "magnetic_order": "antiferromagnetic"}, "notes_on_the_results": {"notes": ["Within 1.5 eV of the Fermi level the density of states, per eV and atom and averaged over about 0.1 eV, is highest (0.76) at +1.40 eV. Within 1.5 eV of the Fermi level it is lowest (0.19) at +0.05 eV.", "The remaining notes are on the crystal's structure and ground state.", "Another structure of this formula, one built by analogy with a form of CaCo₂Al₉, in space group P6/mmm too, with much the same sites but 9% larger in volume, lies 7 meV per atom below the crystal."]}, "run_times": {"this_property": ["Our DFT code, r²SCAN single point with density of states, 2 runs (24 atoms, 144 k-points, 880-point k-mesh for the density of states, spin-polarised): 1.8 to 2.0 min each on 16 vCPUs (AMD EPYC).", "Of these, the runs added for the analysis of the shells (methods run: r²SCAN) used 29 vCPU-minutes.", "Of these, the runs added for the analysis of the Fermi level (methods run: r²SCAN) used 31 vCPU-minutes.", "A calculation may also rest on runs that weren't added for it."]}}